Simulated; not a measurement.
{"formula": "AgCo3Pd2Se8", "space_group": "R3m", "property": "band gap", "method": {"name": "HSE06, without phonons or spin–orbit coupling", "program": "dft", "known_error": "In our tests HSE06 closed several narrow gaps, of up to 0.3 eV, and an optical one of 0.75 eV. A zero can also be false where the real crystal has a lower symmetry."}, "notes": ["The calculation keeps the crystal's symmetry, so it could miss a gap that needs orbitals or charges to order, or atoms to pair."], "structure": {"cell": {"a": 7.116, "c": 18.461}, "sites": [["Ag", "3a", 0, 0, 0], ["Co", "9b", 0.1667, 0.8333, 0.4658], ["Pd", "3a", 0, 0, 0.2612], ["Pd", "3a", 0, 0, 0.6328], ["Se", "3a", 0, 0, 0.3971], ["Se", "3a", 0, 0, 0.8643], ["Se", "9b", 0.148, 0.852, 0.7272], ["Se", "9b", 0.1823, 0.8177, 0.2062]], "relaxed_in": "r²SCAN", "starting_structure": "a calculated one from the Alexandria database"}, "values": {"band_gap_eV": 0.0}, "ground_state": {"method": "r²SCAN", "program": "dft", "energy_above_hull_meV_per_atom": 14, "band_gap_eV": 0.0, "magnetic_order": "none"}, "run_times": {"this_property": ["HSE06 single point with band energies (14 atoms, 4×4×4 k-mesh, bands at 4 k-points): 1.8 min on 16 vCPUs (Intel Xeon).", "HSE06 single point (14 atoms, 4×4×4 k-mesh): 32 s on 16 vCPUs (AMD EPYC).", "Together these used 38 vCPU-minutes."]}}